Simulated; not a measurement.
{"formula": "Zr5Ga2C3", "space_group": "R-3m", "property": "vacancy", "of": {"defect": "Ga vacancy", "charge": 0}, "method": {"name": "r²SCAN supercell, relaxed in a fixed cell", "program": "dft", "known_error": "In 25 pure metals the vacancy's energy was 0.3 eV from the measured one on average and up to 1.1 eV off; no alloy or metallic compound was checked, and of magnetic compounds only two oxides, whose O vacancies were 0.3 and 0.9 eV too high."}, "notes": ["It is in a supercell of 90 atoms that repeats every 10.0 Å.", "In the compound the chemical potential of Ga is at most its element's, and wherever it is lower, the vacancy costs less by as much."], "structure": {"cell": {"a": 3.34, "c": 50.445}, "sites": [["Zr", "3a", 0, 0, 0], ["Zr", "6c", 0, 0, 0.1918], ["Zr", "6c", 0, 0, 0.2819], ["Ga", "6c", 0, 0, 0.0967], ["C", "3b", 0, 0, 0.5], ["C", "6c", 0, 0, 0.3614]], "relaxed_in": "r²SCAN", "starting_structure": "a calculated one, made by putting other elements into a structure from the Materials Project or the Crystallography Open Database and relaxing it with the learned potential PET-OMat"}, "values": {"formation_energy_with_its_atom_put_in_its_element_eV": 2.43, "the_same_with_no_atom_moved_eV": 2.64, "element_as": "α-Ga (space group Cmce)", "change_of_net_moment_muB": 0.1}, "ground_state": {"method": "r²SCAN", "program": "dft", "energy_above_hull_meV_per_atom": 16, "magnetic_order": "none"}, "notes_on_the_results": {"notes": ["Relaxing moves the nearest atoms: 6 Zr by 0.01 Å inwards; 6 Ga by 0.19 Å outwards.", "A learned potential (PET-OMat) gave DFT its first guess. It also pushed the atoms around this vacancy to look for other minima, and the lowest that it reached in that way led DFT to the same energy as another starting structure."]}, "run_times": {"this_property": ["The learned potential PET-OMat, relaxations of a supercell with a vacancy (89 atoms, 1 defect position): 48 s on 16 vCPUs (AMD EPYC).", "r²SCAN relaxation in a fixed cell, 4 runs (15 k-points): from 78 s (89 atoms, 5 steps) to 5.1 min (89 atoms, spin-polarised, 4 steps) on 16 vCPUs, summing to 11 min.", "r²SCAN relaxation in a fixed cell (89 atoms, 15 k-points, spin-polarised, 4 steps): 10 s on one H100 GPU.", "r²SCAN single point, 3 runs (89 atoms, spin-polarised): from 9 s (15 k-points) to 22 s (108 k-points) on one H100 GPU, summing to 39 s.", "r²SCAN single point, 3 runs: from 10 s (10 atoms, 135 k-points) to 5.4 min (89 atoms, 15 k-points, spin-polarised) on 4 vCPUs, summing to 6.7 min.", "r²SCAN single point, 3 runs (89 atoms, 15 k-points, spin-polarised): 2.6 to 4.2 min each on 16 vCPUs (AMD EPYC), summing to 9.7 min.", "Together these used 6.3 vCPU-hours and 49 s of an H100.", "Its runs, timed or not, include those on the perfect crystal, but not any shared ones behind its element's energy."]}}